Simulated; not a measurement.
{"formula": "KBa2CrCl8", "space_group": "P-1", "property": "band gap", "method": {"name": "HSE06, without phonons or spin–orbit coupling", "program": "dft", "known_error": "In our tests on 44 magnetic insulators of 3d metals, HSE06 missed the measured gap, mostly an edge of absorption, by 0.7 eV on average, and was usually too wide."}, "notes": ["Whether the gap is direct is judged in the zone of the magnetic cell, which is twice as large as the crystal's primitive cell and folds its bands.", "Excitations within a partly filled d shell can absorb light far below this gap.", "The remaining notes are on the crystal's structure and ground state.", "r²SCAN+U+rVV10 can choose the wrong magnetic order, or give one to a crystal that really has none."], "caution": "The crystal's structure or ground state is in some doubt; see the notes after the results.", "structure": {"cell": {"a": 6.645, "b": 5.94, "c": 9.122, "alpha": 66.72, "beta": 89.03, "gamma": 85.53}, "sites": [["K", "1a", 0, 0, 0], ["Ba", "2i", 0.4863, 0.6135, 0.7151], ["Cr", "1g", 0, 0.5, 0.5], ["Cl", "2i", 0.0122, 0.4114, 0.27], ["Cl", "2i", 0.2449, 0.7789, 0.3855], ["Cl", "2i", 0.2595, 0.1844, 0.6256], ["Cl", "2i", 0.6216, 0.7614, 0.9713]], "relaxed_in": "r²SCAN+U+rVV10 (U = 1 eV on Cr)", "starting_structure": "a calculated one from the Alexandria database"}, "values": {"band_gap_eV": 3.59, "gap_type": "direct", "least_direct_gap_eV": 3.59, "sizes_of_the_largest_moments_within_atomic_spheres_μB": {"Cr": 2.75}}, "ground_state": {"method": "r²SCAN+U+rVV10", "program": "dft", "energy_above_hull_meV_per_atom": 62, "band_gap_eV": 2.53, "magnetic_order": "antiferromagnetic"}, "notes_on_the_results": {"notes": ["The remaining notes are on the crystal's structure and ground state.", "The crystal's relaxation moved far from the starting structure."]}, "run_times": {"this_property": ["HSE06 single point with band energies (24 atoms, 18 k-points, bands at 7 k-points, spin-polarised): 76 s on 32 vCPUs (Intel Xeon)."]}}